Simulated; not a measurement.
{"formula": "Ag6MgF8", "space_group": "R-3", "property": "elastic stiffness", "method": {"name": "r²SCAN, from the stresses under strains of about 1% with the atoms relaxed, at 0 K", "program": "dft", "known_error": "In our tests of r²SCAN on semiconductors and insulators without moments, the bulk modulus was typically 6% from the measured one (167 crystals), and the shear modulus 4%, mostly too high (57)."}, "notes": ["The constants are the independent ones, in Voigt's notation, with x along a and y in the plane of a and b.", "The first three moduli are a polycrystal's, as Hill's means of Reuss's and Voigt's bounds, and they give the sound speeds and the Debye temperature. The hydrostatic bulk modulus is a single crystal's, in the limit of zero pressure. The minimum conductivity is Cahill's estimate of what vibrations alone would carry in the same solid fully disordered, at high temperature, and isn't the crystal's.", "An elastically stable crystal can still have unstable vibrations.", "The remaining notes are on the crystal's structure and ground state.", "r²SCAN puts Cu's and Ag's filled d levels too high, so such a compound's gap is typically 1 to 2 eV too narrow, and can close."], "structure": {"cell": {"a": 7.069, "c": 14.085}, "sites": [["Ag", "18f", 0.0004, 0.4228, 0.9063], ["Mg", "3a", 0, 0, 0], ["F", "6c", 0, 0, 0.3508], ["F", "18f", 0.0296, 0.7875, 0.9191]], "relaxed_in": "r²SCAN", "starting_structure": "a calculated one from the Alexandria database"}, "values": {"bulk_modulus_GPa": 78.2, "shear_modulus_GPa": 17.4, "young_modulus_GPa": 48.5, "poisson_ratio": 0.4, "elastically_stable": true, "elastic_constants_GPa": {"C11": 100, "C12": 63.6, "C13": 67.3, "C33": 108, "C44": 19.0, "C14": -6.0, "C15": -4.5}, "density_g_per_cm3": 6.73, "hydrostatic_bulk_modulus_GPa": 78.1, "bulk_modulus_bounds_GPa": [78.1, 78.3], "shear_modulus_bounds_GPa": [16.1, 18.6], "universal_anisotropy_index": 0.8, "bulk_over_shear_modulus": 4.5, "young_moduli_along_x_y_z_GPa": [44.5, 44.5, 52.8], "linear_compressibilities_along_x_y_z_per_TPa": [4.71, 4.71, 3.38], "longitudinal_sound_speed_km_per_s": 3.88, "transverse_sound_speed_km_per_s": 1.61, "mean_sound_speed_km_per_s": 1.82, "debye_temperature_K": 227, "minimum_lattice_thermal_conductivity_W_per_m_K": 0.69}, "ground_state": {"method": "r²SCAN", "program": "dft", "energy_above_hull_meV_per_atom": 24, "magnetic_order": "none"}, "run_times": {"this_property": ["r²SCAN relaxation in a fixed cell for the elastic constants, 5 runs (15 atoms, 80 k-points): from 7 s (2 steps) to 18 s (4 steps) on 16 vCPUs (AMD EPYC), summing to 72 s."]}}